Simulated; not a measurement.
{"formula": "NbRh2Pd", "space_group": "P4/mmm", "property": "Bader charges", "method": {"name": "r²SCAN, with Bader's analysis of the density", "program": "our DFT code", "known_error": "In our tests on over 100 crystals, our DFT code's and VASP's mean charges of an element differed by 0.01 e in the median, and by about 0.3 e at most, in perchlorates, where our DFT code's match a calculation with all the electrons."}, "notes": ["A Bader charge is not an oxidation state: in a salt it's usually smaller, and in an alloy it also counts how the atoms share the space.", "Our own script averages the atoms' charges, and gives any maximum of the density on a bond between two like atoms of a non-metal or metalloid to those atoms.", "Electrons between the atoms, as in an electride, count as an atom's unless the density has a maximum there."], "values": {"mean_charges_e": {"Nb": 1.5, "Rh": -0.51, "Pd": -0.48}, "mean_basin_volumes_Å3": {"Nb": 12.3, "Rh": 15.7, "Pd": 15.3}}, "structure": {"cell": {"a": 3.94, "c": 3.79}, "sites": [["Nb", "1a", 0, 0, 0], ["Rh", "2e", 0, 0.5, 0.5], ["Pd", "1c", 0.5, 0.5, 0]], "relaxed_in": "r²SCAN", "starting_structure": "a calculated one from the Alexandria database"}, "ground_state": {"method": "r²SCAN", "program": "our DFT code", "energy_above_hull_meV_per_atom": 46, "magnetic_order": "none"}, "run_times": {"this_property": ["Our DFT code, r²SCAN single point with Bader charges (4 atoms, 3,528 k-points): 20 s on 4 vCPUs (AMD EPYC)."]}}